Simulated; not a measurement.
{"material": "amorphous TiO₂ on Si", "family": "amorphous insulators on silicon, germanium and other cubic channels", "design": {"channel": "Si", "host": "Ti", "guest": null, "share": 0.4, "nitrogen": 0}, "what": "one periodic stack of amorphous TiO₂ and Si(001), with two interfaces", "formula": "Ti38O92Si88", "method": "A stack is periodic, with two abrupt interfaces on Si(001), and has no native oxide, interlayer, hydrogen or fixed charge. The insulator has just enough extra anions to take the electrons of the faces' cut bonds. The insulator was melted and quenched between the faces by the learned potential PET-MAD, with every mass set to 25 u, under restraints that keep the channel whole, its back bonds free of anions, the anions apart and the film unpolarised. Then r²SCAN relaxed it for up to about eight steps at one k-point, with the channel's inner planes held, and lined up the two sides by the potentials at their atoms. The insulator's edges are medians over 6 cells of the glass alone, which PET-MAD quenched and r²SCAN relaxed. They are from PBE0 with 1/ε∞ of exact exchange, in one snapshot of PET-MAD's zero-point and 300 K vibrations. The channel's edges are HSE06's at r²SCAN's lattice, with the valence edge raised as spin–orbit coupling raises r²SCAN's. The code is our DFT code, but for the channel's lattice and spin–orbit shift and the glass's ε∞, which are VASP's.", "check_against_measurements": {"summary": "This method failed its check, against internal photoemission from one group on 12 channels and photoemission from seven groups on silicon. Between channels, a change in the insulator's conduction edge over the channel's valence edge was 0.68 eV off (root mean square), where 0.5 was allowed and predicting no change gives 0.70. A change of insulator was 0.69 eV off for electrons, against 0.64, and 0.87 for holes, against 0.92. Without silica, both were about twice as far off as predicting no change. Against internal photoemission, the conduction edges of insulators other than silica lay 0.5 eV too low on silicon, on average, and 0.5 eV too high on germanium. Barriers for holes were 0.7 eV too high on average, and Al₂O₃'s and HfO₂'s on silicon 0.9 to 2.3 eV too high. Nine of the alloy channels weren't compared, SiGe among them. The channel's gap, which the barrier for electrons subtracts, is unchecked, as are the density, the permittivity and the bonds.", "properties": {}}, "caveats": ["The potential feels no long-range field, and it sets where the ions near the interface end up, and so the interface's dipole. Melting eight pairs again in r²SCAN moved their mean barriers by up to 0.7 eV, and the standard errors leave that out.", "A stack has a gap if r²SCAN gives it over 0.3 eV at its one k-point. The others are averaged in, and the mean is unsound if they are the majority.", "By our own rule, a cell is partly crystallised if its cations' strongest Bragg peak is over half a perfect crystal's. Glassy ones have 0.15 to 0.4 of it, and some lie between.", "The hybrid's gaps of these glasses can miss those of real films by about 2 eV either way. Silica's is 9.9 eV against a measured 8.9 (Afanas'ev and Stesmans, 2000)."], "against_photoemission": "In this design's mean, the barrier for holes is 1.27 eV above one group's measured value.", "this_stack": {"electron_barrier_ev": null, "hole_barrier_ev": null, "r2scan_gap_at_one_k_point_ev": 0.16}, "mean_of_all_stacks": {"electron_barrier_ev": null, "hole_barrier_ev": null, "percent_with_a_gap": 20.0}, "partly_crystallised": false, "strongest_bragg_peak_of_the_cations": 0.279, "mean_atom_of_the_channel_faces": {"bonds_to_insulator_anions": 2.062, "bonds_to_insulator_cations": 0.0, "bonds_along_the_face": 0.0, "share_with_under_four_bonds": 0.0}, "largest_force_left_ev_angstrom": 0.121, "quench_ps": 13.8, "structure_from_learned_potential": {"lattice_angstrom": [[10.88, 0.0, 0.0], [0.0, 10.88, 0.0], [0.0, 0.0, 30.619]], "sites_fractional": [["Si", 0.9856, 0.9823, 0.4433], ["Si", 0.2599, 0.2668, 0.4443], ["Si", 0.971, 0.4759, 0.4451], ["Si", 0.2664, 0.768, 0.4472], ["Si", 0.4791, 0.97, 0.4452], ["Si", 0.7621, 0.2701, 0.4398], ["Si", 0.4786, 0.4688, 0.4424], ["Si", 0.7917, 0.7628, 0.4468], ["Si", 0.1193, 0.3745, 0.4007], ["Si", 0.3711, 0.118, 0.4024], ["Si", 0.1264, 0.8716, 0.4002], ["Si", 0.3727, 0.623, 0.4029], ["Si", 0.6235, 0.3762, 0.3962], ["Si", 0.8738, 0.1228, 0.3997], ["Si", 0.6296, 0.864, 0.4042], ["Si", 0.8803, 0.6226, 0.398], ["Si", 0.9991, 0.2479, 0.3555], ["Si", 0.2481, 0.9987, 0.3558], ["Si", 0.0032, 0.7491, 0.3548], ["Si", 0.2473, 0.5008, 0.3568], ["Si", 0.4961, 0.2447, 0.3559], ["Si", 0.7461, 0.9962, 0.3569], ["Si", 0.5006, 0.7459, 0.3575], ["Si", 0.7495, 0.503, 0.3543], ["Si", 0.125, 0.125, 0.3109], ["Si", 0.375, 0.375, 0.3109], ["Si", 0.125, 0.625, 0.3109], ["Si", 0.375, 0.875, 0.3109], ["Si", 0.625, 0.125, 0.3109], ["Si", 0.875, 0.375, 0.3109], ["Si", 0.625, 0.625, 0.3109], ["Si", 0.875, 0.875, 0.3109], ["Si", 0.0, 0.0, 0.2665], ["Si", 0.25, 0.25, 0.2665], ["Si", 0.0, 0.5, 0.2665], ["Si", 0.25, 0.75, 0.2665], ["Si", 0.5, 0.0, 0.2665], ["Si", 0.75, 0.25, 0.2665], ["Si", 0.5, 0.5, 0.2665], ["Si", 0.75, 0.75, 0.2665], ["Si", 0.125, 0.375, 0.2221], ["Si", 0.375, 0.125, 0.2221], ["Si", 0.125, 0.875, 0.2221], ["Si", 0.375, 0.625, 0.2221], ["Si", 0.625, 0.375, 0.2221], ["Si", 0.875, 0.125, 0.2221], ["Si", 0.625, 0.875, 0.2221], ["Si", 0.875, 0.625, 0.2221], ["Si", 0.0, 0.25, 0.1777], ["Si", 0.25, 0.0, 0.1777], ["Si", 0.0, 0.75, 0.1777], ["Si", 0.25, 0.5, 0.1777], ["Si", 0.5, 0.25, 0.1777], ["Si", 0.75, 0.0, 0.1777], ["Si", 0.5, 0.75, 0.1777], ["Si", 0.75, 0.5, 0.1777], ["Si", 0.125, 0.125, 0.1332], ["Si", 0.375, 0.375, 0.1332], ["Si", 0.125, 0.625, 0.1332], ["Si", 0.375, 0.875, 0.1332], ["Si", 0.625, 0.125, 0.1332], ["Si", 0.875, 0.375, 0.1332], ["Si", 0.625, 0.625, 0.1332], ["Si", 0.875, 0.875, 0.1332], ["Si", 0.995, 0.9998, 0.0876], ["Si", 0.2522, 0.2523, 0.0887], ["Si", 0.9948, 0.5024, 0.089], ["Si", 0.2477, 0.7548, 0.087], ["Si", 0.4962, 0.0026, 0.0868], ["Si", 0.7512, 0.2506, 0.0882], ["Si", 0.4943, 0.5042, 0.0878], ["Si", 0.7501, 0.7536, 0.0869], ["Si", 0.1226, 0.3764, 0.0464], ["Si", 0.3768, 0.1354, 0.0412], ["Si", 0.1179, 0.8774, 0.0419], ["Si", 0.3711, 0.6314, 0.0407], ["Si", 0.6264, 0.3807, 0.046], ["Si", 0.8716, 0.1241, 0.0414], ["Si", 0.622, 0.8799, 0.0412], ["Si", 0.8794, 0.6311, 0.0431], ["Si", 0.0232, 0.2324, 0.0013], ["Si", 0.2287, 0.0277, 0.0], ["Si", 0.0232, 0.7437, 0.9856], ["Si", 0.2148, 0.5247, 0.0014], ["Si", 0.52, 0.2535, 0.9971], ["Si", 0.7152, 0.032, 0.996], ["Si", 0.5269, 0.7289, 0.9965], ["Si", 0.7343, 0.5188, 0.0006], ["O", 0.648, 0.5131, 0.661], ["O", 0.0125, 0.016, 0.5749], ["O", 0.7671, 0.0796, 0.5451], ["O", 0.2138, 0.4911, 0.8702], ["Ti", 0.029, 0.1358, 0.8644], ["O", 0.5341, 0.065, 0.5863], ["O", 0.5086, 0.006, 0.6777], ["O", 0.5095, 0.5129, 0.7313], ["O", 0.8442, 0.4506, 0.5622], ["O", 0.2739, 0.7622, 0.88], ["O", 0.2684, 0.4629, 0.9567], ["O", 0.9489, 0.065, 0.8185], ["Ti", 0.6783, 0.9154, 0.7302], ["O", 0.5798, 0.0073, 0.7719], ["Ti", 0.388, 0.1566, 0.5862], ["O", 0.7446, 0.616, 0.7248], ["Ti", 0.6136, 0.1296, 0.5249], ["Ti", 0.7268, 0.5183, 0.6013], ["O", 0.612, 0.2588, 0.6494], ["Ti", 0.2718, 0.6362, 0.841], ["O", 0.1436, 0.6652, 0.8039], ["Ti", 0.8394, 0.3276, 0.9204], ["O", 0.3248, 0.1467, 0.6427], ["O", 0.6876, 0.2673, 0.8964], ["Ti", 0.8683, 0.7084, 0.9014], ["O", 0.6237, 0.1495, 0.9819], ["O", 0.889, 0.739, 0.9597], ["O", 0.8655, 0.3709, 0.4542], ["O", 0.7641, 0.6596, 0.58], ["O", 0.1637, 0.1789, 0.8134], ["O", 0.6864, 0.2173, 0.481], ["O", 0.1845, 0.6751, 0.723], ["O", 0.055, 0.0425, 0.485], ["O", 0.2841, 0.8896, 0.6543], ["O", 0.0061, 0.532, 0.4925], ["O", 0.3377, 0.9257, 0.7426], ["O", 0.7445, 0.9849, 0.9461], ["Ti", 0.0343, 0.4548, 0.8598], ["Ti", 0.8328, 0.4944, 0.6994], ["O", 0.5971, 0.4472, 0.8171], ["O", 0.4493, 0.5596, 0.8898], ["Ti", 0.4744, 0.8749, 0.7965], ["O", 0.1258, 0.1313, 0.9844], ["O", 0.3855, 0.3729, 0.6671], ["Ti", 0.4712, 0.4171, 0.7797], ["O", 0.6263, 0.6181, 0.9878], ["O", 0.8823, 0.1533, 0.8977], ["O", 0.9644, 0.3027, 0.9598], ["O", 0.376, 0.3604, 0.4483], ["Ti", 0.5427, 0.7053, 0.894], ["Ti", 0.5901, 0.666, 0.7058], ["O", 0.7554, 0.0254, 0.6326], ["O", 0.3219, 0.3245, 0.578], ["O", 0.7736, 0.2634, 0.7895], ["O", 0.5642, 0.7849, 0.7511], ["O", 0.0973, 0.479, 0.5763], ["Ti", 0.7018, 0.0838, 0.8995], ["Ti", 0.2405, 0.3389, 0.8268], ["Ti", 0.1267, 0.5291, 0.7512], ["Ti", 0.1696, 0.6368, 0.5434], ["Ti", 0.2048, 0.8903, 0.9126], ["Ti", 0.2356, 0.0618, 0.7778], ["O", 0.0911, 0.8207, 0.9447], ["O", 0.497, 0.7728, 0.9463], ["O", 0.3312, 0.4936, 0.8009], ["Ti", 0.4583, 0.4236, 0.5423], ["O", 0.2682, 0.6893, 0.5864], ["O", 0.4753, 0.3319, 0.9539], ["O", 0.3476, 0.2862, 0.8769], ["Ti", 0.2391, 0.2915, 0.6817], ["O", 0.2092, 0.7224, 0.493], ["O", 0.5307, 0.8138, 0.8471], ["O", 0.2432, 0.1379, 0.7201], ["O", 0.5642, 0.4815, 0.5796], ["O", 0.0534, 0.2544, 0.5595], ["Ti", 0.5402, 0.3877, 0.6836], ["Ti", 0.5942, 0.9454, 0.6319], ["Ti", 0.3408, 0.0139, 0.686], ["O", 0.5472, 0.2851, 0.7372], ["O", 0.9776, 0.5895, 0.8894], ["Ti", 0.3775, 0.4209, 0.9165], ["O", 0.447, 0.6756, 0.6701], ["O", 0.8579, 0.3973, 0.8642], ["O", 0.9786, 0.517, 0.7278], ["O", 0.37, 0.0198, 0.8198], ["O", 0.5044, 0.8294, 0.6045], ["O", 0.6636, 0.823, 0.6775], ["Ti", 0.3684, 0.7593, 0.6287], ["O", 0.2062, 0.3994, 0.7253], ["O", 0.5354, 0.0196, 0.4911], ["O", 0.5246, 0.0823, 0.8936], ["O", 0.5013, 0.2543, 0.5397], ["O", 0.7857, 0.6813, 0.4911], ["O", 0.1062, 0.6174, 0.9854], ["O", 0.1328, 0.9325, 0.7784], ["O", 0.7036, 0.6724, 0.8929], ["Ti", 0.8552, 0.931, 0.8205], ["O", 0.3694, 0.2711, 0.795], ["Ti", 0.6483, 0.1737, 0.7645], ["O", 0.8715, 0.2315, 0.621], ["Ti", 0.1102, 0.102, 0.5378], ["O", 0.3723, 0.8708, 0.4576], ["O", 0.2848, 0.4964, 0.5243], ["Ti", 0.7071, 0.3338, 0.8374], ["O", 0.7283, 0.0902, 0.7169], ["O", 0.2907, 0.9675, 0.9562], ["O", 0.5821, 0.2048, 0.8231], ["O", 0.0829, 0.301, 0.8761], ["O", 0.7709, 0.4494, 0.9548], ["Ti", 0.9875, 0.3782, 0.6073], ["Ti", 0.2203, 0.7891, 0.7627], ["O", 0.1048, 0.3235, 0.6473], ["Ti", 0.4417, 0.1522, 0.8511], ["O", 0.0124, 0.6991, 0.5525], ["Ti", 0.7535, 0.1998, 0.6679], ["O", 0.0864, 0.4287, 0.8035], ["O", 0.8823, 0.88, 0.4572], ["O", 0.5247, 0.4918, 0.4922], ["O", 0.1291, 0.0166, 0.8841], ["O", 0.7274, 0.9964, 0.8512], ["O", 0.7898, 0.3306, 0.703], ["O", 0.8847, 0.4871, 0.6407], ["O", 0.3565, 0.7442, 0.7962], ["O", 0.2052, 0.2516, 0.4942], ["Ti", 0.8646, 0.0811, 0.5906], ["O", 0.8062, 0.8815, 0.7646], ["Ti", 0.1933, 0.3647, 0.5439], ["Ti", 0.8834, 0.6102, 0.5346], ["O", 0.9101, 0.8197, 0.8594], ["O", 0.2712, 0.0779, 0.5554]]}, "structure_after_r2scan": {"lattice_angstrom": [[10.88, 0.0, 0.0], [0.0, 10.88, 0.0], [0.0, 0.0, 30.619]], "sites_fractional": [["Si", 0.9866, 0.9814, 0.4432], ["Si", 0.2653, 0.2674, 0.4443], ["Si", 0.978, 0.4751, 0.4458], ["Si", 0.2704, 0.7705, 0.4468], ["Si", 0.4818, 0.97, 0.4454], ["Si", 0.768, 0.274, 0.439], ["Si", 0.4812, 0.4689, 0.4428], ["Si", 0.7958, 0.7625, 0.447], ["Si", 0.1242, 0.3743, 0.4011], ["Si", 0.3745, 0.118, 0.4029], ["Si", 0.1286, 0.8726, 0.4006], ["Si", 0.3747, 0.623, 0.4035], ["Si", 0.6259, 0.3777, 0.3964], ["Si", 0.876, 0.1229, 0.4002], ["Si", 0.6322, 0.8638, 0.4052], ["Si", 0.8845, 0.6221, 0.3991], ["Si", 0.0006, 0.2489, 0.3556], ["Si", 0.2497, 0.0, 0.3557], ["Si", 0.0045, 0.7498, 0.3549], ["Si", 0.2492, 0.5014, 0.3565], ["Si", 0.4975, 0.2461, 0.3558], ["Si", 0.7473, 0.9965, 0.3571], ["Si", 0.5022, 0.7471, 0.3576], ["Si", 0.7518, 0.5047, 0.3544], ["Si", 0.125, 0.125, 0.3109], ["Si", 0.375, 0.375, 0.3109], ["Si", 0.125, 0.625, 0.3109], ["Si", 0.375, 0.875, 0.3109], ["Si", 0.625, 0.125, 0.3109], ["Si", 0.875, 0.375, 0.3109], ["Si", 0.625, 0.625, 0.3109], ["Si", 0.875, 0.875, 0.3109], ["Si", 0.0, 0.0, 0.2665], ["Si", 0.25, 0.25, 0.2665], ["Si", 0.0, 0.5, 0.2665], ["Si", 0.25, 0.75, 0.2665], ["Si", 0.5, 0.0, 0.2665], ["Si", 0.75, 0.25, 0.2665], ["Si", 0.5, 0.5, 0.2665], ["Si", 0.75, 0.75, 0.2665], ["Si", 0.125, 0.375, 0.2221], ["Si", 0.375, 0.125, 0.2221], ["Si", 0.125, 0.875, 0.2221], ["Si", 0.375, 0.625, 0.2221], ["Si", 0.625, 0.375, 0.2221], ["Si", 0.875, 0.125, 0.2221], ["Si", 0.625, 0.875, 0.2221], ["Si", 0.875, 0.625, 0.2221], ["Si", 0.0, 0.25, 0.1777], ["Si", 0.25, 0.0, 0.1777], ["Si", 0.0, 0.75, 0.1777], ["Si", 0.25, 0.5, 0.1777], ["Si", 0.5, 0.25, 0.1777], ["Si", 0.75, 0.0, 0.1777], ["Si", 0.5, 0.75, 0.1777], ["Si", 0.75, 0.5, 0.1777], ["Si", 0.125, 0.125, 0.1332], ["Si", 0.375, 0.375, 0.1332], ["Si", 0.125, 0.625, 0.1332], ["Si", 0.375, 0.875, 0.1332], ["Si", 0.625, 0.125, 0.1332], ["Si", 0.875, 0.375, 0.1332], ["Si", 0.625, 0.625, 0.1332], ["Si", 0.875, 0.875, 0.1332], ["Si", 0.9963, 0.9993, 0.088], ["Si", 0.2526, 0.2514, 0.0891], ["Si", 0.9953, 0.5019, 0.0893], ["Si", 0.2477, 0.7545, 0.0873], ["Si", 0.4972, 0.002, 0.0872], ["Si", 0.7511, 0.2501, 0.0887], ["Si", 0.4945, 0.5042, 0.0883], ["Si", 0.7513, 0.7516, 0.0872], ["Si", 0.1231, 0.3755, 0.047], ["Si", 0.3774, 0.134, 0.0418], ["Si", 0.1181, 0.8763, 0.0423], ["Si", 0.3716, 0.6302, 0.0409], ["Si", 0.6259, 0.3799, 0.0468], ["Si", 0.8724, 0.1244, 0.042], ["Si", 0.623, 0.8783, 0.0417], ["Si", 0.8818, 0.6307, 0.0427], ["Si", 0.0252, 0.2308, 0.0023], ["Si", 0.229, 0.0252, 0.0022], ["Si", 0.0184, 0.7384, 0.9906], ["Si", 0.2157, 0.5228, 0.0022], ["Si", 0.52, 0.252, 0.9991], ["Si", 0.7165, 0.0319, 0.9979], ["Si", 0.5283, 0.7266, 0.9975], ["Si", 0.7346, 0.5169, 0.0027], ["O", 0.6564, 0.51, 0.6613], ["O", 0.0173, 0.0212, 0.5757], ["O", 0.7686, 0.089, 0.5466], ["O", 0.2164, 0.4883, 0.8705], ["Ti", 0.0321, 0.1334, 0.8653], ["O", 0.5342, 0.0683, 0.5889], ["O", 0.5157, 0.0048, 0.6787], ["O", 0.5156, 0.51, 0.7318], ["O", 0.8492, 0.447, 0.5621], ["O", 0.2717, 0.759, 0.8815], ["O", 0.2681, 0.4598, 0.957], ["O", 0.9537, 0.0601, 0.8194], ["Ti", 0.6844, 0.9145, 0.7311], ["O", 0.5846, 0.0062, 0.7726], ["Ti", 0.3853, 0.1602, 0.5855], ["O", 0.7501, 0.611, 0.7258], ["Ti", 0.6177, 0.1364, 0.5228], ["Ti", 0.7333, 0.5139, 0.6007], ["O", 0.6231, 0.259, 0.6519], ["Ti", 0.2772, 0.6345, 0.8429], ["O", 0.1492, 0.6625, 0.804], ["Ti", 0.8419, 0.328, 0.9221], ["O", 0.3283, 0.1444, 0.6428], ["O", 0.6905, 0.2655, 0.8971], ["Ti", 0.871, 0.7031, 0.9024], ["O", 0.6245, 0.149, 0.984], ["O", 0.8892, 0.7386, 0.9591], ["O", 0.8708, 0.3722, 0.4563], ["O", 0.7695, 0.6561, 0.5808], ["O", 0.1709, 0.174, 0.8141], ["O", 0.6898, 0.2242, 0.4808], ["O", 0.1955, 0.6711, 0.7234], ["O", 0.0548, 0.0427, 0.4857], ["O", 0.2926, 0.8858, 0.6541], ["O", 0.0168, 0.5256, 0.4945], ["O", 0.3441, 0.9221, 0.7428], ["O", 0.747, 0.9858, 0.9476], ["Ti", 0.0384, 0.4529, 0.86], ["Ti", 0.8412, 0.4936, 0.6992], ["O", 0.6002, 0.4448, 0.8188], ["O", 0.4464, 0.562, 0.89], ["Ti", 0.4795, 0.8728, 0.7968], ["O", 0.1274, 0.1294, 0.9858], ["O", 0.3914, 0.37, 0.667], ["Ti", 0.4756, 0.4159, 0.7802], ["O", 0.6273, 0.6158, 0.9886], ["O", 0.8841, 0.1512, 0.8981], ["O", 0.9697, 0.3011, 0.9596], ["O", 0.3808, 0.36, 0.4538], ["Ti", 0.5452, 0.7038, 0.8947], ["Ti", 0.6008, 0.6702, 0.7049], ["O", 0.762, 0.0228, 0.6336], ["O", 0.3193, 0.3238, 0.5763], ["O", 0.7778, 0.2573, 0.7915], ["O", 0.5705, 0.7827, 0.7524], ["O", 0.1024, 0.4806, 0.5779], ["Ti", 0.7089, 0.0818, 0.9005], ["Ti", 0.2448, 0.3373, 0.8265], ["Ti", 0.1355, 0.5267, 0.7512], ["Ti", 0.1752, 0.641, 0.5429], ["Ti", 0.2016, 0.8858, 0.9154], ["Ti", 0.2406, 0.0582, 0.7777], ["O", 0.0902, 0.8173, 0.9473], ["O", 0.4992, 0.7703, 0.9467], ["O", 0.3361, 0.4925, 0.8018], ["Ti", 0.4622, 0.426, 0.5412], ["O", 0.2769, 0.6914, 0.5861], ["O", 0.4758, 0.33, 0.955], ["O", 0.3512, 0.2863, 0.8768], ["Ti", 0.246, 0.2874, 0.6818], ["O", 0.2115, 0.7253, 0.4931], ["O", 0.5344, 0.8142, 0.8478], ["O", 0.2504, 0.1339, 0.7201], ["O", 0.5666, 0.4796, 0.58], ["O", 0.0562, 0.2579, 0.5598], ["Ti", 0.5454, 0.3898, 0.6845], ["Ti", 0.5965, 0.956, 0.6294], ["Ti", 0.3479, 0.0101, 0.6861], ["O", 0.5533, 0.2841, 0.7378], ["O", 0.9825, 0.5844, 0.8909], ["Ti", 0.3792, 0.4193, 0.9177], ["O", 0.456, 0.6731, 0.6693], ["O", 0.8604, 0.3962, 0.865], ["O", 0.9869, 0.5194, 0.7277], ["O", 0.3748, 0.0179, 0.8199], ["O", 0.5168, 0.8286, 0.6045], ["O", 0.6723, 0.8179, 0.68], ["Ti", 0.3797, 0.7588, 0.6278], ["O", 0.2137, 0.3953, 0.7259], ["O", 0.5389, 0.0217, 0.4916], ["O", 0.529, 0.0809, 0.8945], ["O", 0.5036, 0.2546, 0.5409], ["O", 0.7929, 0.6793, 0.4919], ["O", 0.1088, 0.6157, 0.986], ["O", 0.1373, 0.9293, 0.7782], ["O", 0.7052, 0.6673, 0.894], ["Ti", 0.8596, 0.9267, 0.8218], ["O", 0.3731, 0.2713, 0.7944], ["Ti", 0.6515, 0.1717, 0.7659], ["O", 0.8779, 0.23, 0.6228], ["Ti", 0.1127, 0.1046, 0.5368], ["O", 0.3755, 0.872, 0.46], ["O", 0.289, 0.5012, 0.5248], ["Ti", 0.7109, 0.3312, 0.8387], ["O", 0.7342, 0.0894, 0.7183], ["O", 0.2899, 0.9632, 0.958], ["O", 0.5831, 0.2031, 0.824], ["O", 0.0871, 0.2989, 0.8759], ["O", 0.7748, 0.4478, 0.9566], ["Ti", 0.9969, 0.3763, 0.6073], ["Ti", 0.2256, 0.7853, 0.7636], ["O", 0.1117, 0.32, 0.648], ["Ti", 0.4443, 0.1488, 0.8527], ["O", 0.0167, 0.6982, 0.5535], ["Ti", 0.7638, 0.2008, 0.6703], ["O", 0.0927, 0.4252, 0.8032], ["O", 0.8848, 0.8799, 0.4595], ["O", 0.532, 0.4949, 0.4925], ["O", 0.1288, 0.0164, 0.8867], ["O", 0.7322, 0.9934, 0.8519], ["O", 0.8034, 0.3297, 0.7056], ["O", 0.8912, 0.4848, 0.6406], ["O", 0.3605, 0.7437, 0.7981], ["O", 0.2035, 0.251, 0.4939], ["Ti", 0.8683, 0.0828, 0.5913], ["O", 0.8102, 0.8785, 0.7657], ["Ti", 0.1931, 0.3696, 0.5413], ["Ti", 0.8902, 0.6079, 0.5343], ["O", 0.9143, 0.8159, 0.8606], ["O", 0.2734, 0.0756, 0.5553]]}, "definitions": "The barrier for holes is the channel's valence edge less the insulator's, and that for electrons is the insulator's conduction edge less the channel's. By our own rule, the glass's valence edge passes over one filled level for every 20 anions, which in oxides usually puts it 0.2 to 0.7 eV under the highest, and with nitrogen can put it further. Its conduction edge passes over up to as many empty levels that are spread over fewer than ten atoms.", "notes_on_the_results": {"why_null": "Most of this design's stacks have no gap, so charge can cross their interfaces and pin the line-up. The mean barriers are left null, as are those of each stack with no gap."}, "run_times": ["r²SCAN and HSE06 on the channel's crystal in our DFT code (8 atoms): 26 s on 16 vCPUs (Intel Xeon).", "melt, quench and vibrations of the glass with PET-MAD, 6 runs (105 atoms): 1,273 to 3,228 s each on 4 vCPUs (AMD EPYC, Intel Xeon).", "r²SCAN relaxation of the glass in our DFT code, 6 runs (105 atoms): 143 to 1,404 s each on 16 vCPUs (AMD EPYC, Intel Xeon).", "levels of the glass in our DFT code, once with HSE06 and twice with dielectric-dependent PBE0, 6 runs (105 atoms): 282 to 732 s each on 16 vCPUs (AMD EPYC).", "melt and quench of the insulator on the channel with PET-MAD, 10 runs (218 atoms): 821 to 1,758 s each on 16 vCPUs (AMD EPYC, Intel Xeon).", "r²SCAN relaxation of the stack in our DFT code, 10 runs (218 atoms): 138 to 265 s each on 16 vCPUs (AMD EPYC)."]}